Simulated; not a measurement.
{"formula": "Ca4Ta6O19", "space_group": "I23", "property": "electric field gradients and quadrupole couplings", "method": {"name": "r²SCAN", "program": "dft", "known_error": "In our tests on 74 crystals, 83 quadrupole couplings of various elements lay typically 10% from the measured ones, and within 25% four times in five, though small ones can be far off."}, "notes": ["The gradients are for atoms at rest. Vzz is the tensor's principal value of largest size. A coupling is the size of eQVzz/h, for the isotope's tabulated quadrupole moment Q (Stone, IAEA, INDC(NDS)-0833, 2021). A site's number counts its element's sites in the structure's order.", "Spin–orbit coupling is left out, which can move the gradients at and beside Ta. In our tests it moved some heavy elements' by next to nothing, and Bi's in Bi₂Se₃ by over half.", "The remaining notes are on the crystal's structure and ground state.", "In a wide-gap oxide of Ti, V, Nb, Ta, Mo or W, the gap in r²SCAN is typically 0 to 15% below the measured edge of absorption, by our tests."], "caution": "Some of these results are doubtful; see the notes after them.", "structure": {"cell": {"a": 9.258}, "sites": [["Ca", "8c", 0.1408, 0.1408, 0.1408], ["Ta", "12e", 0.167, 0.5, 0], ["O", "2a", 0, 0, 0], ["O", "12d", 0.3621, 0, 0], ["O", "24f", 0.0239, 0.2866, 0.3278]], "relaxed_in": "r²SCAN", "starting_structure": "a calculated one from the Alexandria database"}, "values": {"sites": {"Ca": {"Vzz_1e21_V_per_m2": -2.7, "asymmetry": 0.0, "isotope": "43Ca", "quadrupole_coupling_size_MHz": 2.66, "highest_NQR_line_MHz": 0.57}, "Ta": {"Vzz_1e21_V_per_m2": -20.5, "asymmetry": 0.9, "isotope": "181Ta", "quadrupole_coupling_size_MHz": 1575, "highest_NQR_line_MHz": 308}, "O1": {"Vzz_1e21_V_per_m2": 0.0}, "O2": {"Vzz_1e21_V_per_m2": 1.65, "asymmetry": 0.84, "Vzz_axis": "along ⟨100⟩", "isotope": "17O", "quadrupole_coupling_size_MHz": 1.02, "highest_NQR_line_MHz": 0.277}, "O3": {"Vzz_1e21_V_per_m2": -2.67, "asymmetry": 0.48, "Vzz_axis": "at 87° to its shortest bond (to Ta)", "isotope": "17O", "quadrupole_coupling_size_MHz": 1.65, "highest_NQR_line_MHz": 0.476}}}, "ground_state": {"method": "r²SCAN", "program": "dft", "energy_above_hull_meV_per_atom": 117, "magnetic_order": "none"}, "notes_on_the_results": {"notes": ["By Löwdin's projections, O2's p orbital along the axis of Vzz holds 1.64 electrons, and the two across it 1.67 each on average; O3's p orbital along the axis of Vzz holds 1.70 electrons, and the two across it 1.64 each on average. These counts move charge from anions to cations, so they compare only between sites with like neighbours, and to about 0.03 electron. In our tests an imbalance of under 0.2 electron followed the gradient poorly.", "Where the asymmetry is near 1, Vzz's sign and axis say little."]}, "run_times": {"this_property": ["r²SCAN single point with electric field gradients (29 atoms, 5×5×5 k-mesh): 27 s on 4 vCPUs (AMD EPYC).", "r²SCAN single point (29 atoms, 5×5×5 k-mesh): 27 s on 4 vCPUs (AMD EPYC).", "Together these used 3.6 vCPU-minutes."]}}